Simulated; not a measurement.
{"formula": "Er4Rh7Sb6", "space_group": "Im-3m", "property": "phonon spectrum", "method": {"name": "harmonic phonons by finite displacements in r²SCAN", "program": "Our DFT code for the forces and phonopy 4.13 for the interpolation, with our own scripts for the force constants and sums", "known_error": "In our tests on crystals that r²SCAN makes metals without moments, the entropy at 298 K was typically 2% from the measured one and at worst 13% too low (13 crystals), the highest optical frequency at Γ, without any longitudinal shift, typically 4% and at worst 14% (14), and the zone's boundary wasn't tested."}, "notes": ["The force constants are from frozen waves at 3 distinct wavevectors, on a superlattice that is at least 15 Å across.", "The electrons are smeared by 0.15 eV, which weakens any anomaly that comes from the Fermi surface.", "The sums over the modes are given whether or not the crystal survives to each temperature, and leave out anharmonicity, thermal expansion and the electrons' part.", "The sums also lack the part of the 4f electrons that are held in the core.", "The k-points can move a metal's low modes far: in our tests a denser mesh raised one by half in one metal, and made a large imaginary one real in another.", "An instability that the Fermi surface causes between the calculated wavevectors could be missed, as could a weak one to a uniform strain.", "The Debye temperature is that of a Debye spectrum with the same mean frequency, and can lie far from the usual one, which rests on the sound waves.", "The dispersion's lines are in the reciprocal axes of the conventional cell, and run from Γ up to the wave that doubles the primitive cell. A point with * is interpolated, which is least sure for the lowest branches, and can make a real mode imaginary.", "Our tests of these vibrations against measurement had no crystal with a partly filled 4f shell in the core.", "The values leave out spin–orbit coupling.", "The remaining notes are on the crystal's structure and ground state.", "Er is calculated as trivalent, with its 4f electrons held in the core, so their moment and levels are left out. Its PAW file is pslibrary's, regenerated with an added f projector that was set by agreement with VASP.", "The ground state's values with spin–orbit coupling are our DFT code's without it, plus the changes that VASP finds in r²SCAN, since our DFT code can't add it with our PAW files that hold 4f electrons in the core."], "structure": {"cell": {"a": 8.694}, "sites": [["Er", "8c", 0.25, 0.25, 0.25], ["Rh", "2a", 0, 0, 0], ["Rh", "12d", 0.25, 0, 0.5], ["Sb", "12e", 0.317, 0, 0]], "relaxed_in": "r²SCAN", "starting_structure": "a calculated one from the Open Quantum Materials Database"}, "values": {"has_imaginary_modes": false, "highest_frequency_cm-1": 231, "optical_frequencies_at_gamma_cm-1": [55, 55, 55, 75, 75, 75, 91, 91, 91, 91, 91, 91, 96, 103, 103, 111, 111, 111, 114, 114, 114, 134, 134, 134, 136, 136, 136, 142, 142, 155, 163, 163, 163, 172, 172, 172, 179, 179, 179, 182, 182, 182, 197, 213, 213, 218, 218, 218], "frequencies_at_zone_boundary_cm-1": {"N": [52, 52, 52, 60, 69, 72, 74, 77, 83, 88, 89, 91, 93, 95, 97, 98, 102, 102, 105, 106, 109, 111, 112, 113, 125, 127, 128, 128, 130, 135, 138, 139, 155, 165, 165, 168, 168, 174, 176, 177, 177, 178, 181, 182, 188, 196, 196, 212, 216, 219, 220], "H": [53, 53, 53, 70, 70, 70, 79, 79, 79, 90, 90, 90, 92, 92, 92, 92, 92, 92, 92, 103, 103, 103, 114, 114, 120, 120, 120, 136, 136, 136, 157, 157, 157, 164, 164, 164, 169, 169, 169, 173, 173, 173, 186, 186, 186, 191, 191, 213, 213, 213, 231]}, "dispersion_cm-1": {"(ζ, 0, 0)": {"ζ = 0": [0, 0, 0, 55, 55, 55, 75, 75, 75, 91, 91, 91, 91, 91, 91, 96, 103, 103, 111, 111, 111, 114, 114, 114, 134, 134, 134, 136, 136, 136, 142, 142, 155, 163, 163, 163, 172, 172, 172, 179, 179, 179, 182, 182, 182, 197, 213, 213, 218, 218, 218], "ζ = 1/2*": [44, 44, 55, 55, 73, 75, 79, 80, 80, 82, 82, 82, 88, 93, 98, 99, 102, 102, 104, 104, 110, 110, 113, 118, 120, 120, 127, 133, 135, 135, 138, 155, 156, 165, 168, 169, 169, 170, 170, 177, 177, 181, 181, 183, 184, 186, 205, 214, 216, 216, 223], "ζ = 1": [53, 53, 53, 70, 70, 70, 79, 79, 79, 90, 90, 90, 92, 92, 92, 92, 92, 92, 92, 103, 103, 103, 114, 114, 120, 120, 120, 136, 136, 136, 157, 157, 157, 164, 164, 164, 169, 169, 169, 173, 173, 173, 186, 186, 186, 191, 191, 213, 213, 213, 231]}, "(ζ, ζ, 0)": {"ζ = 0": [0, 0, 0, 55, 55, 55, 75, 75, 75, 91, 91, 91, 91, 91, 91, 96, 103, 103, 111, 111, 111, 114, 114, 114, 134, 134, 134, 136, 136, 136, 142, 142, 155, 163, 163, 163, 172, 172, 172, 179, 179, 179, 182, 182, 182, 197, 213, 213, 218, 218, 218], "ζ = 1/4*": [29, 32, 55, 59, 60, 65, 74, 77, 80, 83, 88, 89, 91, 93, 96, 99, 101, 102, 106, 109, 110, 111, 115, 116, 128, 129, 130, 132, 132, 134, 141, 146, 154, 165, 169, 169, 170, 171, 171, 177, 177, 180, 181, 181, 185, 192, 209, 213, 217, 218, 219], "ζ = 1/2": [52, 52, 52, 60, 69, 72, 74, 77, 83, 88, 89, 91, 93, 95, 97, 98, 102, 102, 105, 106, 109, 111, 112, 113, 125, 127, 128, 128, 130, 135, 138, 139, 155, 165, 165, 168, 168, 174, 176, 177, 177, 178, 181, 182, 188, 196, 196, 212, 216, 219, 220]}, "(ζ, ζ, ζ)": {"ζ = 0": [0, 0, 0, 55, 55, 55, 75, 75, 75, 91, 91, 91, 91, 91, 91, 96, 103, 103, 111, 111, 111, 114, 114, 114, 134, 134, 134, 136, 136, 136, 142, 142, 155, 163, 163, 163, 172, 172, 172, 179, 179, 179, 182, 182, 182, 197, 213, 213, 218, 218, 218], "ζ = 1/2*": [56, 56, 56, 64, 64, 67, 67, 67, 92, 92, 92, 93, 96, 96, 96, 102, 102, 102, 107, 107, 110, 112, 112, 112, 129, 131, 131, 131, 133, 133, 139, 139, 139, 163, 163, 170, 172, 172, 172, 174, 174, 174, 189, 189, 189, 197, 197, 197, 219, 219, 219], "ζ = 1": [53, 53, 53, 70, 70, 70, 79, 79, 79, 90, 90, 90, 92, 92, 92, 92, 92, 92, 92, 103, 103, 103, 114, 114, 120, 120, 120, 136, 136, 136, 157, 157, 157, 164, 164, 164, 169, 169, 169, 173, 173, 173, 186, 186, 186, 191, 191, 213, 213, 213, 231]}}, "density_of_states": {"bin_width_cm-1": 20, "percent_of_modes": [0, 1, 6, 9, 16, 17, 12, 4, 17, 9, 8, 1]}, "mean_frequency_cm-1": 130, "mean_frequency_by_element_cm-1": {"Er": 95, "Rh": 133, "Sb": 151}, "debye_temperature_of_the_mean_frequency_K": 250, "widest_gap_cm-1": 0, "zero_point_energy_meV_per_atom": 24.2, "vibrational_free_energy_meV_per_atom": {"50 K": 24, "100 K": 18, "200 K": -5, "298 K": -40, "600 K": -192, "1000 K": -453}, "vibrational_entropy_J_per_K_mol_atoms": {"50 K": 4.9, "100 K": 14.9, "200 K": 29.5, "298 K": 38.9, "600 K": 56.0, "1000 K": 68.7}, "isochoric_heat_capacity_J_per_K_mol_atoms": {"50 K": 9.8, "100 K": 18.5, "200 K": 23.0, "298 K": 24.0, "600 K": 24.7, "1000 K": 24.9}, "isochoric_specific_heat_at_298_K_J_per_g_K": 0.193, "mean_on_site_force_constant_N_per_m": {"Er": 101, "Rh": 120, "Sb": 179}, "rms_displacement_along_one_axis_at_298_K_Å": {"Er": 0.084, "Rh": 0.08, "Sb": 0.071}, "rms_displacement_along_one_axis_at_0_K_Å": {"Er": 0.035, "Rh": 0.038, "Sb": 0.033}}, "ground_state": {"method": "r²SCAN", "program": "our DFT code", "energy_above_hull_meV_per_atom": 0, "magnetic_order_without_4f_moments": "none"}, "notes_on_the_results": {"notes": ["The zone's boundary is listed only where a wave doubles the cell. The softest mode there has 54% of its kinetic energy on Er, 30% on Sb and 16% on Rh. Er moves furthest.", "The spectrum has no gap wider than 6 cm⁻¹."]}, "run_times": {"this_property": ["Our DFT code, r²SCAN single point (17 atoms, 256 k-points): 58 s on 4 vCPUs (Intel Xeon).", "Our DFT code, r²SCAN single point, 18 runs: from 94 s (17 atoms, 256 k-points) to 9.1 min (34 atoms, 128 k-points) on 16 vCPUs, summing to 76 min.", "phonopy, phonon spectrum and thermal properties from given force constants (17 atoms): 3 s on 4 vCPUs (AMD EPYC).", "phonopy, phonon density of states from given force constants (17 atoms): 2 s on 4 vCPUs (AMD EPYC).", "phonopy, phonon dispersion from given force constants (17 atoms): 2 s on 4 vCPUs (AMD EPYC).", "Together these used 20 vCPU-hours."]}}